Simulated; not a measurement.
{"formula": "BaTcH9", "space_group": "P6_3/mmc", "property": "spin–orbit splittings at the band edges", "method": {"name": "r²SCAN with spin–orbit coupling", "program": "dft", "known_error": "In our tests on 11 semiconductors with no atom heavier than tellurium, r²SCAN's split-off energies were typically 5% under the measured ones (in Carrier and Wei, arXiv:cond-mat/0403409), while its gaps are usually too narrow, and its spin splittings have had only one test against measurement (Sakano et al., arXiv:1205.3005)."}, "notes": ["The bands, and so the gap, were made self-consistent with spin–orbit coupling, with no atom moved.", "The crystal has an inversion, which with time reversal keeps every level twofold, so no band's spins are split.", "The remaining notes are on the crystal's structure and ground state.", "The gap in r²SCAN is typically 20 to 30% too narrow, by our tests."], "caution": "Some of these results are doubtful; see the notes after them.", "structure": {"cell": {"a": 5.207, "c": 9.653}, "sites": [["Ba", "2a", 0, 0, 0], ["Tc", "2c", "1/3", "2/3", 0.25], ["H", "6h", 0.1515, 0.303, 0.25], ["H", "12k", 0.466, 0.932, 0.1276]], "relaxed_in": "r²SCAN", "starting_structure": "a guess, made by putting other elements into another crystal's structure, and relaxing or resizing it with learned potentials"}, "values": {"r²SCAN_gap_without_the_coupling_eV": 3.84, "r²SCAN_gap_with_the_coupling_eV": 3.77, "valence_top_at": "Γ", "conduction_bottom_at": "Γ", "valence_spin_splitting_meV": 0, "valence_spin_splitting_coefficient_α_eV_Å": 0, "conduction_spin_splitting_meV": 0, "conduction_spin_splitting_coefficient_α_eV_Å": 0}, "ground_state": {"method": "r²SCAN", "program": "dft", "energy_above_hull_meV_per_atom": 0, "magnetic_order": "none"}, "notes_on_the_results": {"notes": ["Without the coupling, the valence edge at Γ has three levels within 407 meV. With it, the second pair of levels there lies 108 meV lower than the first, and the third 517 meV lower. The closest fit to one threefold level has a split-off energy of 228 meV. That doesn't count as a value, since levels so far apart may be unrelated, and fit by chance.", "Without the coupling, the conduction edge isn't a threefold level that lies clear of the other bands, so it gets no split-off energy."]}, "run_times": {"this_property": ["r²SCAN+SOC single point with band energies (22 atoms, 75 k-points, with a search for the band edges over many further k-points): 13 s on 16 vCPUs (Intel Xeon)."]}}